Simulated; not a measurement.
{"formula": "Ca2FePt3Si4", "space_group": "P-4m2", "property": "electric field gradients and quadrupole couplings", "method": {"name": "r²SCAN", "program": "dft", "known_error": "These runs use the DFT code's usual PAW data, as the ground state did."}, "notes": ["The gradients are for atoms at rest. Vzz is the tensor's principal value of largest size. A coupling is the size of eQVzz/h, for the isotope's tabulated quadrupole moment Q (Stone, IAEA, INDC(NDS)-0833, 2021). A site's number counts its element's sites in the structure's order.", "Spin–orbit coupling is left out, which can move the gradients at and beside Pt. In our tests it moved some heavy elements' by next to nothing, and Bi's in Bi₂Se₃ by over half.", "The gradients are those of the magnetic state, whose order, uneven filling of the orbitals or slight distortion can give a site a gradient or an asymmetry that the structure's symmetry forbids. Where it makes a site's atoms differ, the largest is given. An NQR line leaves out the hyperfine field of that order, which would split it.", "The remaining notes are on the crystal's structure and ground state.", "r²SCAN puts the magnetic metals Cr, Fe and Co too low in energy beside many of their compounds, so one that has been made can seem unstable, most of all where that element is among its competing phases.", "r²SCAN can give a metal moments that are too large, or that the real one lacks, and can choose the wrong order."], "caution": "Some of these results are doubtful; see the notes after them.", "structure": {"cell": {"a": 4.126, "c": 10.039}, "sites": [["Ca", "2g", 0, 0.5, 0.2493], ["Fe", "1a", 0, 0, 0], ["Pt", "1b", 0.5, 0.5, 0], ["Pt", "2g", 0, 0.5, 0.6274], ["Si", "1c", 0.5, 0.5, 0.5], ["Si", "1d", 0, 0, 0.5], ["Si", "2g", 0, 0.5, 0.8722]], "relaxed_in": "r²SCAN", "starting_structure": "a calculated one from the Alexandria database"}, "values": {"sites": {"Ca": {"Vzz_1e21_V_per_m2": 1.0, "asymmetry": 0.01, "isotope": "43Ca", "quadrupole_coupling_size_MHz": 0.99, "highest_NQR_line_MHz": 0.212}, "Fe": {"Vzz_1e21_V_per_m2": 0.96, "asymmetry": 0.0}, "Pt1": {"Vzz_1e21_V_per_m2": 10.3, "asymmetry": 0.0, "Vzz_axis": "along c"}, "Pt2": {"Vzz_1e21_V_per_m2": -5.79, "asymmetry": 0.16, "Vzz_axis": "along c (towards a neighbouring Si)"}, "Si1": {"Vzz_1e21_V_per_m2": -2.78, "asymmetry": 0.0}, "Si2": {"Vzz_1e21_V_per_m2": -3.07, "asymmetry": 0.0}, "Si3": {"Vzz_1e21_V_per_m2": -1.19, "asymmetry": 0.71}}}, "ground_state": {"method": "r²SCAN", "program": "dft", "energy_above_hull_meV_per_atom": 19, "magnetic_order": "antiferromagnetic"}, "notes_on_the_results": {"notes": ["By Löwdin's projections in the DFT code, Pt1's d orbitals hold 8.98 electrons, and dxy + dx²−y² − (dxz + dyz)/2 − dz² is −0.07, with z along the axis of Vzz; Pt2's d orbitals hold 8.97 electrons, and dxy + dx²−y² − (dxz + dyz)/2 − dz² is −0.05, with z along the axis of Vzz. These counts move charge from anions to cations, so they compare only between sites with like neighbours, and to about 0.03 electron. A positive imbalance makes Vzz more positive, but uneven p orbitals, which aren't counted, often outweigh it.", "The gradient at Pt1 and Pt2 is what is left of large parts that cancel.", "At Ca, Fe, Si1, Si2 and Si3, a coarser mesh of k-points may change the gradient by up to a quarter, or by 0.04 × 10²¹ V/m² where it is small.", "We haven't compared a gradient at Pt1 and Pt2 with measurement, so the known error doesn't cover it."]}, "run_times": {"this_property": ["r²SCAN single point with electric field gradients (20 atoms, 576 k-points, spin-polarised): 83 s on 16 vCPUs (Intel Xeon).", "r²SCAN single point with electric field gradients on a coarser k-mesh as a check (20 atoms, 294 k-points, spin-polarised): 7.1 min on 4 vCPUs (Intel Xeon).", "r²SCAN single point (20 atoms, 288 k-points, spin-polarised): 1.7 min on 16 vCPUs (AMD EPYC).", "Together these used 77 vCPU-minutes."]}}